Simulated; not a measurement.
{"formula": "YFeO3", "space_group": "Pnma", "property": "the optical frequencies, with the atoms that move in each", "method": {"name": "lattice dynamics at Γ, starting from the crystal as relaxed in HSE06+D3", "program": "our DFT code", "run_in": "HSE06+D3", "as_run": ["Our DFT code calculated the vibrations at Γ by perturbation theory in HSE06+D3, for the relaxed crystal, in its magnetic order. The force constants come from a coarser k-mesh than usual, on which soft polar vibrations come out too soft."], "in_general": "The harmonic frequencies at the zone centre of the primitive cell are calculated in the ground state's own method and magnetic order, for a metal or an insulator. They leave out the longitudinal shift, anharmonicity and the rest of the zone, so they can't show that a crystal is stable. Against 15 or more crystals' measurements, r²SCAN's and HSE06's highest frequency was typically 2 or 3% off, more if soft. Our DFT code gives the force constants, or VASP the forces on displaced atoms, from which our own scripts take them. The scripts impose the crystal's symmetry and the acoustic sum rule, and find the modes."}, "notes": ["Our DFT code calculated the vibrations at Γ by perturbation theory in HSE06+D3, for the relaxed crystal, in its magnetic order. The force constants come from a coarser k-mesh than usual, on which soft polar vibrations come out too soft."], "values": {"lowest_optical_vibration_at_Γ_in_cm⁻¹": 101, "highest_vibration_at_Γ_without_the_longitudinal_shift_in_cm⁻¹": 686}, "structure": {"cell": {"a": 5.555, "b": 7.547, "c": 5.236}, "sites": [["Y", "4c", 0.0693, 0.25, 0.4811], ["Fe", "4a", 0, 0, 0], ["O", "4c", 0.4598, 0.25, 0.612], ["O", "8d", 0.1954, 0.5575, 0.6923]], "relaxed_in": "HSE06+D3", "starting_structure": "a measured one from the Crystallography Open Database"}, "notes_on_the_results": {"notes": ["Optical vibrations at Γ in cm⁻¹, each with the element that has the largest share of its kinetic energy: 101 (63% Y), 129 (67% Y), 142 (64% Y), 150 (95% Y), 155 (95% Y), 164 (90% Y), 166 (52% Fe), 175 (55% Fe), 176 (46% Fe), 182 (75% Y), 183 (68% Y), 204 (46% Y), 207 (89% Fe), 221 (63% Fe), 221 (95% Y), 244 (61% O), 249 (54% O), 260 (63% Fe), 271 (80% O), 272 (74% Fe), 281 (75% O), 299 (68% Fe), 317 (77% Fe), 318 (75% O), 320 (95% O), 320 (84% Fe), 327 (56% Fe), 333 (90% O), 347 (91% O), 349 (99% O), 362 (85% O), 365 (43% Fe), 368 (97% O), 371 (80% O), 372 (93% O), 379 (63% Fe), 418 (81% O), 431 (100% O), 440 (96% O), 440 (100% O), 441 (99% O), 445 (84% O), 483 (100% O), 504 (95% O), 507 (98% O), 508 (100% O), 509 (97% O), 525 (98% O), 541 (98% O), 542 (97% O), 550 (97% O), 558 (100% O), 558 (84% O), 571 (97% O), 643 (96% O), 658 (100% O), 686 (100% O). In a polar crystal these are the transverse frequencies.", "Each element's frequency in cm⁻¹, if one of its atoms moved in every primitive cell, all in step, with the other atoms held, as a root mean square over sites and directions: Y 203, Fe 277 and O 443. The root mean square of all the frequencies at Γ, with the three acoustic ones as zero, is 376 cm⁻¹."]}, "run_times": {"this_calculation": ["Our DFT code, HSE06+D3 DFPT Γ-point phonons with their ground state (20 atoms, 24 k-points, spin-polarised): 50 min on 32 vCPUs (Intel Xeon)."]}}